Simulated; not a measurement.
{"formula": "Na2MgThTe4", "space_group": "P2/m", "property": "Bader charges", "method": {"name": "r²SCAN+rVV10, with Bader's analysis of the density", "program": "our DFT code", "known_error": "In our tests on over 100 crystals, our DFT code's and VASP's mean charges of an element differed by 0.01 e in the median, and by about 0.3 e at most, in perchlorates, where our DFT code's match a calculation with all the electrons."}, "notes": ["Sites are numbered by element in the order of the structure's list, and are given only where an element's atoms differ by 0.05 e or more.", "A Bader charge is not an oxidation state: in a salt it's usually smaller, and in an alloy it also counts how the atoms share the space.", "Our own script averages the atoms' charges, and gives any maximum of the density on a bond between two like atoms of a non-metal or metalloid to those atoms.", "The values leave out spin–orbit coupling.", "The remaining notes are on the crystal's structure and ground state.", "The gap in r²SCAN+rVV10 is typically 20 to 30% too narrow, by our tests.", "With spin–orbit coupling a gap in r²SCAN+rVV10 is usually too narrow, so it needn't be nearer the real one than the gap without."], "values": {"mean_charges_e": {"Na": 0.85, "Mg": 1.65, "Th": 2.07, "Te": -1.36}, "charges_of_unlike_sites_e": {"Te1": -1.41, "Te2": -1.3}, "mean_basin_volumes_Å3": {"Na": 10.1, "Mg": 7.2, "Th": 23.6, "Te": 49.6}}, "structure": {"cell": {"a": 7.56, "b": 4.442, "c": 7.856, "beta": 109.07}, "sites": [["Na", "1a", 0, 0, 0], ["Na", "1e", 0.5, 0.5, 0], ["Mg", "1f", 0, 0.5, 0.5], ["Th", "1g", 0.5, 0, 0.5], ["Te", "2m", 0.2319, 0, 0.7261], ["Te", "2n", 0.2477, 0.5, 0.2586]], "relaxed_in": "r²SCAN+rVV10", "starting_structure": "a calculated one from the Alexandria database"}, "ground_state": {"method": "r²SCAN+rVV10", "program": "our DFT code", "energy_above_hull_meV_per_atom": 27, "magnetic_order": "none"}, "run_times": {"this_property": ["Our DFT code, r²SCAN+rVV10 single point with Bader charges (8 atoms, 144 k-points): 33 s on 4 vCPUs (Intel Xeon)."]}}